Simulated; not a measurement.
{"formula": "Ba2Ga6O11", "space_group": "Pnnm", "property": "point defect", "of": {"defect": "interstitial H"}, "method": {"name": "r²SCAN supercell at one k-point, searched from several starting structures in PBEsol, relaxed in VASP, given its energies by single points in our DFT code, corrected for its size, and set against HSE06's band edges", "program": "VASP 6.6.1 for the supercells' structures, with our DFT code for their energies, our DFT code for the band edges and the permittivity, and pydefect 0.10.1 for the correction", "known_error": "Hydrogen's levels were 0.07 eV from measured ones on average in eight semiconductors, though in wide gaps it came out deep where a shallow state is also seen; formation energies were 0.5 eV off for Schottky and Frenkel pairs, nearly all in halides, and a like calculation of neutral oxygen vacancies was 0.8 eV off. All those tests but the oxygen vacancies' had VASP's energies for the supercells, and not our DFT code's. The cells weren't relaxed again in our DFT code, which would usually change the energies only slightly."}, "notes": ["Charges from +1 to −1 were calculated, in a supercell of 152 atoms whose images lie 10.2 Å apart. There, at one mean-value k-point, away from Γ, VASP relaxed eleven defect structures with PBEsol, and then, with r²SCAN, the best at each charge that the defect held. A relaxation stops, often at its first step in the second functional, once it is predicted to gain under 4 meV more in the first or 8 meV in the second, and that gain is counted. One that runs out of steps may have up to 50 meV left. The size correction (after Kumagai and Oba) uses a static permittivity of 11.5 to 13.1 by axis.", "Only its likeliest places were calculated, so a lower one may have been missed. Only the nearest neighbours are listed, so longer bonds may be left out. HSE06 often makes so wide a gap too narrow, by a few tenths of an eV or, in the widest, by over 2 eV, so levels may lie further from one edge or both than is given, and one just inside the true gap may be missed. The edges' error also passes into the formation energies of charged states, and of those with a shallow or localised carrier.", "The remaining notes are on the crystal's structure and ground state.", "The gap in r²SCAN is typically 20 to 30% too narrow, by our tests."], "caution": "Some of these results are doubtful; see the notes after them.", "values": {"host_band_gap_eV": 4.54, "stable_charges": [1, -1], "transition_levels": [{"charges": "+1/-1", "above_valence_band_eV": 3.53, "below_conduction_band_eV": 1.01}], "formation_energy_with_fermi_level_at_valence_band_top_eV": {"+1": -1.59, "-1": 5.47}, "formation_energy_with_fermi_level_in_mid_gap_eV": 0.68, "growth_for_these_energies": {"favours_the_defect": "most", "chemical_potentials_from_elements_at_0_K_eV": {"H": -0.71}, "in_equilibrium_with": ["H₂ gas at 1000 K and 1 bar"]}}, "structure": {"cell": {"a": 5.096, "b": 22.998, "c": 8.805}, "sites": [["Ba", "4g", 0.0335, 0.155, 0], ["Ba", "4g", 0.3936, 0.6402, 0], ["Ga", "2a", 0, 0, 0], ["Ga", "2c", 0, 0.5, 0], ["Ga", "4e", 0, 0, 0.3328], ["Ga", "8h", 0.0103, 0.4272, 0.3207], ["Ga", "8h", 0.1137, 0.2868, 0.2058], ["O", "4g", 0.0605, 0.2989, 0], ["O", "4g", 0.3275, 0.0546, 0], ["O", "4g", 0.3279, 0.456, 0], ["O", "8h", 0.0063, 0.6529, 0.3208], ["O", "8h", 0.0278, 0.7835, 0.2632], ["O", "8h", 0.1442, 0.951, 0.1633], ["O", "8h", 0.1777, 0.548, 0.1576]], "relaxed_in": "r²SCAN", "starting_structure": "a calculated one from the Materials Project"}, "ground_state": {"method": "r²SCAN", "program": "our DFT code", "energy_above_hull_meV_per_atom": 0, "magnetic_order": "none"}, "notes_on_the_results": {"notes": ["Aligned by the mean electrostatic potential, HSE06's valence-band top lies 0.76 eV below r²SCAN's, and its conduction-band bottom 0.34 eV above r²SCAN's, whose gap is 3.44 eV with the supercell's settings. Unless it is said below, a deep level stays put while those edges move, so its depth changes by that edge's shift.", "The formation energies and levels are from single points in our DFT code with r²SCAN, at the same k-point, on the structures that VASP relaxed: the perfect cell's and the defect's at charges of +1, 0 and −1, and also as the trapped electron distorts it. The elements' energies are our DFT code's too, as the chemical potentials are. The structures, the spins, the orbitals that decide which states count and the relaxation that follows a capture are VASP's. So are r²SCAN's own gap and band edges above.", "The level (+1/−1) takes more than one electron at once (negative U), and there the charge 0 lies 0.32 eV higher with its electron self-trapped (and its self-interaction taken out).", "At a charge of +1, it has 1 O at 0.99 Å. At a charge of −1, it has 1 Ga at 1.69 Å, and one O atom has moved 0.7 Å away from it.", "The following capture's numbers are only for information, and aren't settled, since one of its two states is never stable. At a charge of 0 the defect can capture a hole from the valence-band top, which frees 3.85 eV. The atoms then move, by 6.1 amu^½ Å in mass-weighted distance, and give 1.77 eV to phonons, so the emission peaks at 2.08 eV. Of that relaxation, 0.16 eV is the correction for the cell's size, mostly for the ions' polarisation beyond it. The motion and its forces are only those within the cell. By the forces that set off that motion, the phonons' mean energy is 52 meV, and so the Huang–Rhys factor is 34. That makes the band 0.71 eV wide at half its height in the cold, and 0.82 eV at 300 K. The two states' parabolas cross 0.61 eV up, which is the classical barrier to capture without light. Any error in HSE06's gap passes into these energies. This capture is at the level (+1/0), 3.85 eV above the valence-band top and 0.69 eV below the conduction-band bottom. That isn't among the levels above, since the state at a charge of 0 misses being stable by 0.32 eV where it comes nearest. In that state the electron traps itself. 42% of its orbital is on one Ga, with 40% in all on four O nearby. The Ga's 4 bonds to O, of 1.80 to 2.03 Å, lengthen by between 0.06 and 0.45 Å. The Ga moves 0.25 Å relative to those neighbours.", "With the Fermi level at the valence-band top, the formation energy is 2.26 eV at a charge of 0. By these runs that charge is never stable.", "H₂ is taken as no richer than at 1000 K and 1 bar, and all else is at 0 K. Steam and hydrogen's other gaseous compounds are counted only as solids at 0 K, so in a crystal that hydrogen reduces easily the true formation energy is higher. With the Fermi level less than 1.59 eV above the valence-band top its energy is below zero, so it would form until it had pushed the Fermi level back."]}, "run_times": {"this_property": ["Our DFT code, r²SCAN single point (76 atoms, 15 k-points): 15 s on 16 vCPUs (AMD EPYC).", "Our DFT code, HSE06 single point with band energies (76 atoms, 6 k-points, bands at 1 k-point): 6.0 min on 32 vCPUs (Intel Xeon).", "Our DFT code, r²SCAN single point with band energies (76 atoms, 24 k-points, bands at 4 k-points): 31 s on 16 vCPUs (AMD EPYC).", "Our DFT code, r²SCAN DFPT Γ-point phonons, permittivity and Born charges with their ground state (76 atoms, 15 k-points, further k-points of its own for the field's response): 10 min on 16 vCPUs (AMD EPYC).", "pydefect, finite-size charge corrections, 20 runs: 2 to 7 s each on 4 vCPUs (AMD EPYC), summing to 85 s.", "Our DFT code, r²SCAN single point, 5 runs (1 k-point): from 98 s (152 atoms) to 8.8 min (153 atoms, spin-polarised) on 4 vCPUs (Intel Xeon), summing to 19 min.", "Our DFT code, r²SCAN single point with band energies (76 atoms, 24 k-points, bands at 12 k-points): 2.1 min on 4 vCPUs (Intel Xeon).", "Its runs, timed or not, include those on the perfect crystal, and any on an element, but not those behind its hull of competing phases."]}}